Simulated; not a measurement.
{"formula": "Ba2RhPt3Sn4", "space_group": "P-4m2", "property": "optical response and colour of a metal", "method": {"name": "r²SCAN", "program": "dft", "known_error": "In our tests on 21 metals, its reflectance near 633 nm missed the measured one by 4 percentage points in the median, but by 19 to 28 in copper, TiN and AuAl₂, and in an earlier test by 38 in VN."}, "notes": ["The spectrum is that of independent particles, without local fields or spin–orbit coupling. The free electrons' damping isn't calculated, but taken as 0.1 eV. The transitions between bands are smeared by 0.1 eV, and their lifetimes, which would smooth peaks and dips, are left out.", "A reflectance is a flat surface's at normal incidence, and the colour is that of its mirror reflection in daylight. They and ε are means over polarisations. The film is free-standing and has that mean ε, and the sunlight is AM1.5G. The sphere is far smaller than the wavelength, and a value for a range is a mean over photon energy.", "The lowest plasmon is taken as the first energy at which ε₁ rises through zero with an ε₂ under 2, or under 5 if that zero is sharp. The strongest peak of energy loss can lie far higher. Over 8 eV ε₁ often grazes zero, so the plasmon can be many eV wide, and another zero could have counted. Its energy hasn't been tested against measurement."], "values": {"unscreened_plasma_energy_of_free_electrons_eV": 4.02, "least_unscreened_plasma_energy_over_polarisations_eV": 2.5, "polarisation_of_plasmon_and_onset": "across c", "lowest_plasmon_eV": 11.71, "interband_onset_eV": null, "reflectance_percent": {"450 nm": 46, "550 nm": 55, "633 nm": 61, "650 nm": 62}, "permittivity_at_633_nm": {"ε1": -7.3, "ε2": 14}, "interband_ε2": {"0.5 eV": 49, "0.75 eV": 49, "1 eV": 42, "1.25 eV": 24, "1.5 eV": 22, "2 eV": 13, "3 eV": 6.3, "5 eV": 7.9}, "plasmonic_quality_−ε1/ε2_at_633_nm": 0.53, "colour_CIELAB": {"L*": 80, "a*": 0, "b*": 10, "C*": 10}, "sunlight_absorbed_by_an_opaque_piece_percent": 39, "daylight_through_a_10_nm_film_percent": 36, "width_of_hyperbolic_range_eV": 0.0, "absorption_of_a_small_sphere_in_water_um2_per_um3": {"400 to 700 nm": 28, "700 to 1350 nm": 5.6}, "mean_interband_ε2_from_800_to_2500_nm": 37}, "structure": {"cell": {"a": 4.731, "c": 10.731}, "sites": [["Ba", "2g", 0, 0.5, 0.2455], ["Rh", "1a", 0, 0, 0], ["Pt", "1b", 0.5, 0.5, 0], ["Pt", "2g", 0, 0.5, 0.6269], ["Sn", "1c", 0.5, 0.5, 0.5], ["Sn", "1d", 0, 0, 0.5], ["Sn", "2g", 0, 0.5, 0.8821]], "relaxed_in": "r²SCAN", "starting_structure": "a calculated one from the Alexandria database"}, "ground_state": {"method": "r²SCAN", "program": "dft", "energy_above_hull_meV_per_atom": 11, "magnetic_order": "none"}, "notes_on_the_results": {"notes": ["The free electrons' plasma energy is 4.02 eV (4.6 across c and 2.5 along c). The plasmon is given for light polarised across c, where the crystal conducts best. That polarisation's ε₁ first rises through zero at 3.69 eV, but with an ε₂ of 5.6 that is too damped to count as a plasmon. The lowest zero that is sharp, or has little loss, is the plasmon at 11.71 eV.", "Up to 8 eV, the mean ε₂ of the transitions between bands has a local peak of 7.9 at 5.1 eV. For light polarised across c, the ε₂ of the transitions between bands is already over 1 at 0.3 eV, the lowest energy that is looked at, so no onset is given. A clear window, in which it stays under 1 just above the plasmon, is looked for only where the plasmon lies under 5 eV.", "The absorption of a small sphere of it in water has no strong, clear peak between 0.5 and 5 eV. The sphere's plasmon needs ε₁ near −3.5 and a small ε₂.", "From 2.86 eV to 3.68 eV, ε₁ is negative for one polarisation and positive for another, and that is the widest of several such stretches. But to count as hyperbolic it has to be larger in size than ε₂ in both, and no such range is 0.05 eV wide. Within that stretch it comes nearest at 3.07 eV, where ε is −1.6 + 6.6i across c and 1.3 + 5.4i along c."]}, "run_times": {"this_property": ["r²SCAN single point with independent-particle optics (10 atoms, 256 k-points, 128-point k-mesh for the optics, 175 bands, k·p interpolation between the k-points): 86 s on 4 vCPUs (AMD EPYC)."]}}